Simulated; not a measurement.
{"formula": "CsGaSe3", "space_group": "P2_1/c", "property": "orbital make-up of the electronic states", "method": {"name": "r²SCAN+rVV10, with Löwdin's projections of the states", "program": "our DFT code", "known_error": "In our tests on 61 crystals, our DFT code and VASP agreed within 0.05 eV on a centre and 1 point on a share nine times in ten, but another choice of orbitals often changes a share by 10 to 60% of itself, and typically moves a centre by 0.1 eV, or by 0.3 for an early metal's d and 0.7 for a metal's p."}, "notes": ["Our DFT code projects the states on free atoms' orbitals, made orthogonal by Löwdin's method, and our own script averages over energy, so counts and shares are approximate.", "A shell's centre is the mean energy of the middle 80% of its filled states, over all its element's atoms, and its marks are the means around their 10% and 90% points. Its count includes its share of the bonds, so a formally empty shell has one too.", "Energies are from the valence-band top, and states are counted down to −17 eV. A shell may have gaps between its marks, so its centre is a mean and needn't be a level. Weight in a distant band can pull a mark far out, and the centre too.", "The shares of the highest filled and the lowest empty state are means over any states that are degenerate with them. Those within 0.3 eV can differ, since a flatter band nearby can outweigh that state.", "The rest of the states lies in shells that aren't named, such as most elements' outer s, or in no orbital, as between the atoms. Most metals' empty p shells aren't projected on, so their neighbours' counts and shares take in part of that weight.", "The empty d shell of Cs isn't projected on, so the other atoms' shares take in part of that weight.", "These states are calculated without spin–orbit coupling, which would split Cs 5p and Se 4p.", "The remaining notes are on the crystal's structure and ground state.", "The gap in r²SCAN+rVV10 is typically 20 to 30% too narrow, by our tests."], "values": {"filled_shells": {"Cs 5p": {"electrons_per_atom": 6.0, "centre_eV": -8.15, "lower_mark_eV": -8.3, "upper_mark_eV": -8.0}, "Ga 4s": {"electrons_per_atom": 1.0, "centre_eV": -6.99, "lower_mark_eV": -13.3, "upper_mark_eV": -4.0}, "Ga 4p": {"electrons_per_atom": 1.8, "centre_eV": null, "lower_mark_eV": null, "upper_mark_eV": -1.5}, "Se 4p": {"electrons_per_atom": 4.5, "centre_eV": -2.25, "lower_mark_eV": -5.2, "upper_mark_eV": -0.5}}, "shares_within_0.3_eV_of_the_valence_band_top_percent": {"Se 4p": 96, "Ga 4p": 1, "the rest": 3}, "shares_within_0.3_eV_of_the_conduction_band_bottom_percent": {"Se 4p": 76, "Ga 4p": 3, "Ga 4s": 2, "the rest": 18}, "shares_of_the_highest_filled_state_percent": {"Se 4p": 98, "Ga 4s": 1, "the rest": 1}, "shares_of_the_lowest_empty_state_percent": {"Se 4p": 62, "Ga 4p": 4, "Ga 4s": 3, "the rest": 30}}, "structure": {"cell": {"a": 7.633, "b": 12.934, "c": 6.677, "beta": 105.87}, "sites": [["Cs", "4e", 0.2432, 0.0803, 0.2081], ["Ga", "4e", 0.321, 0.7268, 0.3588], ["Se", "4e", 0.0508, 0.6757, 0.8632], ["Se", "4e", 0.2112, 0.5747, 0.153], ["Se", "4e", 0.5025, 0.6702, 0.6908]], "relaxed_in": "r²SCAN+rVV10", "starting_structure": "a measured one from the Crystallography Open Database"}, "ground_state": {"method": "r²SCAN+rVV10", "program": "our DFT code", "energy_above_hull_meV_per_atom": 5, "magnetic_order": "none"}, "notes_on_the_results": {"notes": ["Part of Ga 4p lies far down, among the s bands, which pull its lower mark down to −13.3 eV, and can pull its centre too, which comes out at −5.71 eV, so neither is given as a value.", "The highest energy at which Cs 5p holds most of the states is −8.00 eV, and the next band begins 1.80 eV above that."]}, "run_times": {"this_property": ["Our DFT code, r²SCAN+rVV10 single point with density of states (20 atoms, 48 k-points, 360-point k-mesh for the density of states): 75 s on 16 vCPUs (AMD EPYC)."]}}